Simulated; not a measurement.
{"formula": "BaCu3InS4", "space_group": "Ama2", "property": "surface energy and band edges", "of": {"face": "(1 0 0)", "termination": "half a plane of Ba, with S at 0.78 Å beneath it as cut"}, "method": {"name": "r²SCAN on a slab, with HSE06 for the band edges that are marked so", "program": "dft", "known_error": "In our tests on ten faces, ionisation energies were on average 0.4 eV off in HSE06 and 0.8 in r²SCAN, and up to 1.1 and 1.7 too low (MgO), and seven faces' affinities 0.3 and 0.4 eV off on average, and up to 0.9 and 1.2; the surface energy is untested."}, "notes": ["The cut leaves half of one plane on each side, and a face that ends in a whole plane can have very different values.", "The cut breaks 11.1 Ba–S (3.22 to 3.26 Å) and 5.6 Cu–S (2.40 Å) bonds per nm², for the two new faces together.", "The slab is bare and stoichiometric. A learned potential (PET-OMat) chose its cut and starting positions, from which r²SCAN relaxed it, with its middle held. A reconstruction may have been missed.", "The remaining notes are on the crystal's structure and ground state.", "r²SCAN puts Cu's and Ag's filled d levels too high, so such a compound's gap is typically 0.6 to 1.1 eV too narrow, and can close."], "caution": "Some of these results are doubtful; see the notes after them.", "values": {"surface_energy_J_per_m2": 0.43, "ionisation_energy_eV": 3.26, "electron_affinity_eV": 2.11, "ionisation_energy_hse06_eV": 3.88, "electron_affinity_hse06_eV": 1.85, "gap_at_face_eV": 1.15, "tensile_surface_stress_averaged_over_directions_N_per_m": 0.6, "outer_atoms_move_out_from_slab_middle_A": {"Ba": -0.39}}, "structure": {"cell": {"a": 10.557, "b": 10.763, "c": 6.684}, "sites": [["Ba", "4a", 0, 0, 0], ["Cu", "4b", 0.25, 0.1126, 0.2976], ["Cu", "8c", 0.1234, 0.2136, 0.5879], ["In", "4b", 0.25, 0.3653, 0.0888], ["S", "4b", 0.25, 0.0754, 0.7508], ["S", "4b", 0.25, 0.4056, 0.7296], ["S", "8c", 0.0738, 0.248, 0.2547]], "relaxed_in": "r²SCAN", "starting_structure": "a calculated one from the Open Quantum Materials Database", "slab": {"atoms": 72, "thickness_A": 21.1, "surface_cell": {"a": 6.68, "b": 10.76, "gamma": 90.0}}}, "ground_state": {"method": "r²SCAN", "program": "dft", "energy_above_hull_meV_per_atom": 12, "magnetic_order": "none"}, "notes_on_the_results": {"notes": ["Relaxing forms new Cu–S bonds of 2.39 Å in place of severed ones.", "It moves Cu atoms by up to 1.7 Å, so the values are of a face that has rearranged, and may no longer end as it was cut."]}, "run_times": {"this_property": ["The learned potential PET-OMat, first guess at the structure, which DFT may not use (18 atoms): 6 s on 4 vCPUs (AMD EPYC).", "The learned potential PET-OMat, screening and relaxations of candidate slabs, 3 runs (at most 128 atoms): from 51 s (1 face) to 5.7 min (13 faces) on 16 vCPUs (Intel Xeon), summing to 8.8 min.", "r²SCAN relaxation in a fixed cell, 7 runs (cell with vacuum): from 38 s (54 atoms, 6 k-points, 6 steps) to 5.2 min (72 atoms, 18 k-points, 8 steps) on 16 vCPUs (Intel Xeon), summing to 15 min.", "r²SCAN single point, 12 runs: from 33 s (54 atoms, 6 k-points, cell with vacuum) to 11 min (144 atoms, 27 k-points, cell with vacuum) on 16 vCPUs (Intel Xeon), summing to 45 min.", "r²SCAN single point, 7 runs: from 37 s (18 atoms, 40 k-points) to 62 s (36 atoms, 20 k-points) on 4 vCPUs (Intel Xeon), summing to 5.7 min.", "r²SCAN single point with band energies, 2 runs (6 k-points, bands at 14 k-points, cell with vacuum): 1.9 min (72 atoms) and 3.1 min (90 atoms) on 16 vCPUs (Intel Xeon).", "r²SCAN single point with band energies, 2 runs (18 atoms, bands at 1 k-point): 17 s (18 k-points) and 31 s (63 k-points) on 4 vCPUs (Intel Xeon).", "HSE06 single point with band energies (18 atoms, 63 k-points, bands at 1 k-point): 1.7 min on 16 vCPUs (AMD EPYC).", "HSE06 single point, 3 runs (cell with vacuum): from 64 s (36 atoms, 4 k-points) to 21 min (54 atoms, 8 k-points) on 16 vCPUs (Intel Xeon), summing to 23 min.", "Together these used 27 vCPU-hours.", "These runs were for 4 cuts of its faces together."]}}